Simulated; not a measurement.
{"formula": "Na2SrUF8", "space_group": "I-4m2", "property": "relaxed structure and formation energy", "method": {"name": "r²SCAN+U (U = 1 eV on uranium)", "program": "dft", "known_error": "On oxides and halides of Ce and uranium in our tests, it missed measured formation enthalpies by 0.04 eV per atom on average."}, "notes": ["A learned potential took the relaxation's first steps, and DFT finished it. No distortion of lower symmetry was looked for, except any that an order of spins or orbitals brings, so the crystal may be unstable against one.", "The values with spin–orbit coupling rest on a further run, with no atom moved and the spins started along c. All the others leave it out.", "The hull is built from a list of measured and predicted phases of these elements, in the same method. Most of those were relaxed by a learned potential and then loosely by DFT, which in a few left the potential's cell as it was.", "The energies of the metals with a U, and of O₂, F₂ and Cl₂, each have a shift that is fitted to measured formation enthalpies.", "In our tests on fluorides of Cr and Co, the method favoured the metal's higher valence by about 0.2 eV per metal atom, which bears on the energy above the hull.", "A label such as Na1 counts that element's sites, in the structure's order.", "The formation energy is relative to bcc Na, fcc Sr (ferromagnetic in r²SCAN, unlike the real metal; the moments lower that metal by about 8 meV per Sr atom), uranium's fitted energy and F₂'s fitted energy.", "Our list of phases has no other structure of this formula, so none was compared.", "The moments on uranium are the spins alone, without the orbital moment, which opposes the spin and is usually as large or larger. The real moments on uranium, and their order, may be quite different, or they may vanish.", "Uranium has no stable isotope, so this crystal is radioactive.", "The formation energy isn't corrected for spin–orbit coupling.", "In our tests on UO₂, CeO₂ and CeF₃, the gap in r²SCAN+U was about 1 to 3 eV too narrow (against the measured gaps in Chen and Kaltsoyannis, J. Phys. Chem. C 126, 11426, 2022; Lukens et al., Chemical Science, 2023; and Itoh et al., Journal of Luminescence, 2009).", "With spin–orbit coupling a gap in r²SCAN+U is usually too narrow, so it needn't be nearer the real one than the gap without.", "r²SCAN+U can choose the wrong magnetic order, or give one to a crystal that really has none."], "caution": "Some of these results are doubtful; see the notes after them.", "values": {"formation_energy_eV_per_atom": -3.764, "energy_above_hull_meV_per_atom": 14, "band_gap_eV": 1.93, "gap_is_direct": true, "least_direct_gap_eV": 1.93, "density_g_per_cm3": 5.0, "volume_Å3_per_atom": 14.48, "magnetic_order": "ferromagnetic", "kind_of_order_is_decided_in_this_method": false, "net_moment_μB_per_formula_unit": 2.0, "band_gap_with_spin_orbit_eV": 1.73, "dimensions_of_bonding": 3, "is_polar": false, "nearest_neighbours_Å": {"U–F": 2.3, "Na–F": 2.45, "Sr–F": 2.47}, "neighbours": {"Na1": "8 F at 2.45 Å [NaF₈ cube]", "Na2": "8 F at 2.45 Å [NaF₈ cube]", "Sr": "8 F at 2.47 Å [SrF₈ cube]", "U": "8 F at 2.30 Å [UF₈ cube]", "F": "1 U at 2.30 Å, 2 Na at 2.45 Å and 1 Sr at 2.47 Å"}, "shortest_distances_of_other_pairs_Å": {"Na–Sr": 3.94, "Na–U": 3.94, "Na–Na": 3.95, "Sr–U": 3.95}, "lowest_mixture_of_other_formulas": [{"formula": "Na2UF6", "space_group": "P3", "share_of_atoms": 0.75, "formation_energy_eV_per_atom": -3.619, "structure_is_from": "the Materials Project"}, {"formula": "SrF2", "space_group": "Fm-3m", "share_of_atoms": 0.25, "formation_energy_eV_per_atom": -4.254, "structure_is_from": "the Materials Project"}], "energy_above_that_mixture_meV_per_atom": 14}, "structure": {"cell": {"a": 5.566, "c": 11.218}, "sites": [["Na", "2a", 0, 0, 0], ["Na", "2c", 0, 0.5, 0.25], ["Sr", "2b", 0, 0, 0.5], ["U", "2d", 0, 0.5, 0.75], ["F", "16j", 0.2367, 0.2609, 0.8685]], "relaxed_in": "r²SCAN+U (U = 1 eV on uranium)", "before_relaxation": {"source": "a calculated one from the Alexandria database", "space_group": "I-4m2", "cell": {"a": 5.643, "c": 11.328}, "sites": [["Na", "2a", 0, 0, 0], ["Na", "2c", 0, 0.5, 0.25], ["Sr", "2b", 0, 0, 0.5], ["U", "2d", 0, 0.5, 0.75], ["F", "16j", 0.2352, 0.264, 0.868]]}}, "notes_on_the_results": {"notes": ["The lowest orders that were compared lie within 1 meV per magnetic atom of each other, so in this method the crystal would order only below about 10 K, if at all, unless other pairs of spins couple more strongly.", "Through its 8 F, each Na shares edges with 4 Na, 4 Sr and 4 U. Through its 8 F, Sr shares edges with 8 Na and 4 U. Through its 8 F, U shares edges with 8 Na and 4 Sr.", "The magnetic order is undecided, since the lowest states are too close to rank with confidence.", "An order of the f orbitals strains the crystal by up to 1.2% and shifts atoms by up to 0.04 Å, which is averaged out in the structure that is given. Before that averaging, U has 8 F (4 at 2.27, 2 at 2.32 and 2 at 2.33 Å).", "Occupations of the f shells' natural orbitals, out of 1 for each spin, with U = 1 eV on uranium: U, majority 0.99 × 2, 0.11, 0.07, 0.05 × 2, 0.04 and minority 0.10, 0.05 × 3, 0.04, 0.03 × 2. These 5f orbitals are found without spin–orbit coupling, which would mix them, so the real states are combinations of them.", "The electrons with a U may settle in several states, and this is the lowest that a search found in this cell. The orbitals with a U have less symmetry than the starting structure, and the atoms were free to follow. An order of f orbitals can distort a crystal far more here than it really does.", "The band gap is direct, at the zone-boundary point k = (0.5, 0, 0.5). Both edges of the gap belong to the majority spin. The valence bands are as high at the zone-boundary point k = (0.5, 0.5, 0), to within 0.01 eV. Here k is in the reciprocal axes of the conventional cell."]}, "run_times": {"relaxation_and_ground_state": ["The learned potential PET-OMat, first guess at the structure, which DFT may not use (12 atoms): 14 s on 4 vCPUs (AMD EPYC).", "r²SCAN+U single point, 18 runs: from 26 s (12 atoms, 32 k-points, spin-polarised, light settings) to 74 s (12 atoms, 75 k-points, spin-polarised) on 4 vCPUs (Intel Xeon), summing to 13 min.", "r²SCAN+U single point (24 atoms, 24 k-points, spin-polarised, light settings): 13 s on 16 vCPUs (AMD EPYC).", "r²SCAN+U search for the lowest filling of the orbitals, 3 runs (12 atoms, 16 k-points, spin-polarised, light settings): 12 s to 3.2 min each on 4 vCPUs (Intel Xeon), summing to 6.5 min.", "r²SCAN+U relaxation (12 atoms, 75 k-points, spin-polarised, 8 steps): 7.0 min on 4 vCPUs (Intel Xeon).", "r²SCAN+U relaxation, 6 runs (spin-polarised): from 51 s (12 atoms, 48 k-points, 5 steps) to 4.3 min (24 atoms, 128 k-points, 2 steps) on 16 vCPUs (Intel Xeon), summing to 14 min.", "r²SCAN+U single point with band energies, 2 runs (12 atoms, 256 k-points, spin-polarised): 40 s (bands at 116 k-points) and 64 s (bands at 40 k-points) on 16 vCPUs.", "r²SCAN+U single point with band energies (12 atoms, 32 k-points, bands at 15 k-points, spin-polarised): 54 s on 4 vCPUs (Intel Xeon).", "r²SCAN+U+SOC single point with band energies, 2 runs (12 atoms, 32 k-points): 51 s (bands at 15 k-points) and 5.4 min (with a search for the band edges over many further k-points) on 16 vCPUs.", "Together these used 7.7 vCPU-hours."]}}